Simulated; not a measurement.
{"formula": "Tl2NpPuS4", "space_group": "P2/m", "property": "band gap", "method": {"name": "HSE06, without phonons or spin–orbit coupling", "program": "dft", "known_error": "We have no test on such magnets, and in our tests on four magnetic dioxides of actinides HSE06 missed the measured gap by 0.3 eV on average."}, "notes": ["Whether the gap is direct is judged in the zone of the magnetic cell, which is twice as large as the crystal's primitive cell and folds its bands.", "Spin–orbit coupling, which is left out, may narrow this gap.", "In our tests on 202 insulators with thallium, it took 0.15 eV off the gap in the median, and up to 1.0.", "The remaining notes are on the crystal's structure and ground state.", "A partly filled 5f shell has several states in r²SCAN, and a calculation can end in one that is up to 0.1 eV per atom above the lowest, with another gap and another ranking of the magnetic orders.", "The ground state's moments on neptunium and plutonium are the spins alone, without the orbital moments that spin–orbit coupling brings. The real moments on neptunium and plutonium, and their order, may be quite different, or they may vanish.", "r²SCAN puts the filled 5f levels of neptunium and plutonium too high and the empty ones too low, so the real gap may be much wider than r²SCAN's.", "r²SCAN+rVV10 can choose the wrong magnetic order, or give one to a crystal that really has none."], "caution": "The crystal's structure or ground state is in some doubt; see the notes after the results.", "structure": {"cell": {"a": 7.09, "b": 4.128, "c": 7.763, "beta": 107.96}, "sites": [["Tl", "1a", 0, 0, 0], ["Tl", "1e", 0.5, 0.5, 0], ["Np", "1f", 0, 0.5, 0.5], ["Pu", "1g", 0.5, 0, 0.5], ["S", "2m", 0.2349, 0, 0.7027], ["S", "2n", 0.2656, 0.5, 0.298]], "relaxed_in": "r²SCAN+rVV10", "starting_structure": "a calculated one from the Alexandria database"}, "values": {"band_gap_eV": 1.79, "gap_type": "indirect, but nearly direct", "least_direct_gap_eV": 1.82, "band_gap_with_spin_orbit_eV": null}, "ground_state": {"method": "r²SCAN+rVV10", "program": "dft", "energy_above_hull_meV_per_atom": 0, "band_gap_eV": 0.29, "band_gap_with_spin_orbit_eV": 0.25, "magnetic_order": "antiferromagnetic", "kind_of_order_is_decided_in_this_method": false}, "notes_on_the_results": {"notes": ["HSE06 with spin–orbit coupling isn't set up here for magnets. The change that the coupling makes in r²SCAN+rVV10 would leave a gap of 1.75 eV, but what it does to this partly filled shell there needn't hold in HSE06.", "The remaining notes are on the crystal's structure and ground state.", "The magnetic order is undecided, since the lowest states are too close to rank with confidence.", "A run with spin–orbit coupling can settle in several states, so it was started both afresh and from the saved density of a run without the coupling. The start from the density gives the values with the coupling, since it ended 79 meV per Np or Pu atom below the fresh start, which had a gap of 0.12 eV. These starts can't rule out a still lower state. Each run that read the density was on the DFT code, and its time includes a repeat of the run that saved it."]}, "run_times": {"this_property": ["HSE06 single point with band energies, 2 runs (16 atoms, 18 k-points, bands at 7 k-points, spin-polarised): 26 to 46 min each on 16 vCPUs (Intel Xeon).", "PBEsol+U single point, 2 runs (16 atoms, 6 k-points, spin-polarised): 78 s to 4.7 min each on 4 vCPUs (Intel Xeon).", "PBEsol+U search for the lowest filling of the orbitals (16 atoms, 6 k-points, spin-polarised, light settings): 9.7 min on 4 vCPUs (Intel Xeon).", "Together these used 20 vCPU-hours."]}}